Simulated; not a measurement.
{"fragment": "SiCl4", "formula": "SiCl4", "face": "C49-TiSi₂(021)", "about": "Part of a network of reactions for the thermal atomic layer deposition of TiSi2 on itself. The slab was cut from the crystal at rev-vdW-DF2's lattice (a = 3.537, b = 13.585, c = 3.572 Å), and is 8.6 Å thick, with its lowest 56% of atoms held and Si outermost. In rev-vdW-DF2 it had the lowest surface energy, by only 0.1%, of 34 endings of 9 low-index faces that aren't polar, each in its smallest cell, at chemical potentials midway between those of the film's equilibria with its two neighbouring solids. In rev-vdW-DF2's tests of this slab with Cl, CO and an adatom, a finer k-mesh than the energies' moved an energy of adsorption by up to 0.010 eV (0.7%), a wider cell (where the site was the same) by 0.01 eV (0.8%), and more held layers by 0.04 eV (3.3%), where the percentages are of those energies' mean size. By rev-vdW-DF2's static energies this ending would take up more Si even at the film's Si-poor limit, so a lone fragment here binds to a face that would probably be partly covered. The solid TiSi2 of a cycle's reactions is the usual form, against which this one's static energy is -0.015 eV an atom in rev-vdW-DF2. The film is taken to be this form of the crystal, though it may grow in another, or be amorphous.", "method": "Plane-wave PAW DFT. rev-vdW-DF2 made the structures and vibrations, from starts that learned potentials proposed, and r²SCAN+rVV10, optB88-vdW and RPBE are single points on those structures. optB88-vdW is close kin to rev-vdW-DF2, so their agreement shows little, and RPBE has no dispersion, so it binds large fragments too weakly. A star marks what is adsorbed. Each fragment is alone in its cell on a clean face, where a film that grows is crowded and rough. Energies are electronic, with no zero-point energy unless they say so. The slab is Ti30Si60, with its lowest 50 atoms held, in a cell of 1.36 nm² by 27.5 Å, with a dipole correction. Its k-mesh is 2×2 shifted for structures and 3×3 for energies, which are extrapolated from a Gaussian smearing of 0.2 eV. Each energy had a search for lower electronic states. rev-vdW-DF2's also tested for a magnet, and the other methods have spin only where it found one. Free molecules and solids were relaxed in rev-vdW-DF2 too, in cells and meshes of their own, and each method has one cutoff for them and the slab. Atoms count as bonded within 1.22 times the sum of their covalent radii plus 0.1 Å, and hollows of different stacking aren't told apart. Wavenumbers are with the slab held still, so by the reduced mass the stretch of a bond to one of its atoms is too low, by up to about half where that atom is much the lighter.", "search": "The learned potential PET-MAD relaxed 112 starts, which were made by bringing the free molecule down onto the face, so a form that lies behind a barrier isn't among them. It then tried 96 changes to the lowest. Another learned potential relaxed 144 more starts. DFT relaxed 5 of the proposed structures.", "known_errors": ["Against 9 binding energies of H, O and small molecules on Ru, Rh and Ir, derived from measurements, the mean absolute error was 0.33 eV (29% of the mean size) in rev-vdW-DF2, 0.49 (43%) in r²SCAN+rVV10, 0.33 (29%) in optB88-vdW and 0.29 (25%) in RPBE. In rev-vdW-DF2, all of them were too strong. RPBE's error is mostly that of NH₃ and two alkanes, which it binds too weakly or not at all. In rev-vdW-DF2, 7 differences between them of over 0.2 eV (0.61 on average) were 25% off, and 100% had the right sign. So rev-vdW-DF2 missed our pass mark (0.2 eV and 25%, with differences under 50% off and 85% right in sign). Trends between faces are barely tested. No measured case had a halogen, a precursor or a large ligand, or was on Mo or a compound.", "A random 75 early fragments were searched again, about three times as hard and from another seed. In rev-vdW-DF2 that found a state over 0.1 eV lower (3% of a mean formation energy) in 6 of them, by at most 0.8 eV. The larger ones among them had had about 50 to 65 starts on PET-MAD, where later ones have 112."], "adsorption_energy_eV": {"reaction": "SiCl4(g) → SiCl4*", "rev-vdW-DF2": -0.35, "r²SCAN+rVV10": -0.36, "optB88-vdW": -0.46, "RPBE": 0.19, "range": "0.65 eV, 191% of their mean size (0.11 eV without RPBE)", "signs": "differ, but only by RPBE's"}, "formation_energy_eV": {"reaction": "4 HCl(g) + SiH4(g) → SiCl4* + 4 H2(g)", "rev-vdW-DF2": -3.51, "r²SCAN+rVV10": -3.68, "optB88-vdW": -3.72, "RPBE": -2.56, "range": "1.16 eV, 34% of their mean size (0.21 eV without RPBE)", "signs": "agree"}, "desorption": {"about": "Whole, by detailed balance with an ideal gas, assuming that every collision sticks with no barrier, on 15 sites a nm². It may react sooner. The adsorbate's atoms vibrate harmonically on a rigid slab, with imaginary modes and those under 50 cm⁻¹ raised to that, which understates the entropy of what is loosely bound.", "°C": [200, 300, 400], "rev-vdW-DF2_zero_point_change_on_adsorbing_eV": 0.02, "free_energy_of_adsorption_at_10_Pa_eV": {"rev-vdW-DF2": [0.82, 1.05, 1.28], "r²SCAN+rVV10": [0.81, 1.04, 1.27], "optB88-vdW": [0.72, 0.94, 1.17]}, "log10_rate_constant_per_s": {"rev-vdW-DF2": [12.6, 13.0, 13.3], "r²SCAN+rVV10": [12.5, 12.9, 13.2], "optB88-vdW": [11.4, 12.1, 12.5], "range": [1.2, 0.9, 0.8]}, "unbound_at_this_structure_or_too_weakly_bound_for_a_rate_in": ["RPBE"]}, "in_rev-vdW-DF2": {"bonded": "no bond to the slab", "bonds_to_the_slab_Å": "none, and the nearest contact is 3.81 Å", "own_bonds_Å": {"Cl1–Si2": 2.04, "Si2–Cl3": 2.04, "Si2–Cl4": 2.04, "Si2–Cl5": 2.04}, "bader_charge_e": -0.05, "bader_charges_e": {"Cl1": -0.73, "Si2": 2.86, "Cl3": -0.72, "Cl4": -0.73, "Cl5": -0.73}, "work_function_eV": {"clean": 4.95, "with_it": 4.9}, "largest_move_of_a_slab_atom_Å": 0.02, "wavenumbers_cm-1": "2i 6 10 25 31 31 138 139 203 206 207 394 576 583 592", "structure_Å": "Cl1 0.00 0.00 3.17; Si2 -1.73 -0.83 3.84; Cl3 -1.71 -0.91 5.87; Cl4 -1.92 -2.72 3.09; Cl5 -3.32 0.30 3.23"}, "run_times": ["a search for a fragment's poses with the learned potential PET-MAD (95 atoms): 392 s on 16 vCPUs (AMD EPYC).", "relaxations with a learned potential, and not DFT (95 atoms): 16 s on one shared H100.", "rev-vdW-DF2 relaxation of a slab, 6 runs (90 to 95 atoms): 52 to 401 s each on 16 vCPUs (AMD EPYC, Intel Xeon).", "rev-vdW-DF2 single point on a slab, with a search for lower electronic states, 3 runs (90 to 95 atoms): 22 to 345 s each on 16 vCPUs (AMD EPYC, Intel Xeon).", "r²SCAN+rVV10 single point on a slab, with a search for lower electronic states, 2 runs (90 to 95 atoms): 124 to 337 s each on 16 vCPUs (AMD EPYC, Intel Xeon).", "optB88-vdW single point on a slab, with a search for lower electronic states, 2 runs (90 to 95 atoms): 67 to 68 s each on 16 vCPUs (Intel Xeon).", "RPBE single point on a slab, with a search for lower electronic states, 2 runs (90 to 95 atoms): 38 to 39 s each on 16 vCPUs (AMD EPYC).", "rev-vdW-DF2 force constants of an adsorbate by finite differences in the DFT code (95 atoms): 1,035 s on 16 vCPUs (Intel Xeon)."]}